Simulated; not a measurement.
{"series": "Loss of X from In(NMe2)X2 as a radical, in the gas", "what_changes": "the ligand X", "about": "These values are gathered from the members' own records, and the series may have further members that aren't given here. A pair of members is compared in the methods that have both. The methods disagree on it if two put it in opposite orders, each by more than any stated margin, and it's otherwise too close to tell if one is within that margin. Signs are counted likewise. A percentage is null where the mean size is within the margin. Agreement between methods doesn't show that they're right.", "quantities": [{"quantity": "the reaction's enthalpy at 298 K, in kJ/mol", "methods_and_checks": ["Single points, in Gaussian bases, on PBE0-D3(BJ) structures, with shared vibrational and spin–orbit terms. CCSD(T) is in a triple-zeta basis, with MP2's correction to quadruple zeta. A member may never have been made. The check that follows covers only the members that are marked as within it. On 36 measured main-group bond enthalpies (nearly all to H, halogens or alkyls, and none of them to Ga or In), ωB97M-V is off by a mean of 10 kJ/mol (3.1%), and passes the marks that were set beforehand."], "members": [{"member": "InH2(NMe2) (X = H)", "ωB97M-V": 306.9, "PBE0-D3(BJ)": 290.3, "r²SCAN-D4": 290.5, "ωB97M(2)": 303.4, "CCSD(T)": 304.1}, {"member": "InMe2(NMe2) (X = Me)", "ωB97M-V": 273.9, "PBE0-D3(BJ)": 259.6, "r²SCAN-D4": 240.7, "ωB97M(2)": 272.8, "CCSD(T)": 268.3}, {"member": "InCl2(NMe2) (X = Cl)", "ωB97M-V": 369.2, "PBE0-D3(BJ)": 356.4, "r²SCAN-D4": 353.8, "ωB97M(2)": 372.9, "CCSD(T)": 357.6}, {"member": "In(NH2)2(NMe2) (X = NH2, amido)", "ωB97M-V": 302.9, "PBE0-D3(BJ)": 281.9, "r²SCAN-D4": 263.3, "ωB97M(2)": 305.5, "CCSD(T)": 298.8}, {"member": "In(NMe2)(OH)2 (X = OH, hydroxo)", "note": "The DFT code warned of In(NMe2)(OH) in CCSD(T) (large singles), so that method's value is less sure.", "ωB97M-V": 355.0, "PBE0-D3(BJ)": 330.7, "r²SCAN-D4": 320.9, "ωB97M(2)": 359.5, "CCSD(T)": 354.2}, {"member": "In(NMe2)(OiPr)2 (X = OiPr, isopropoxo)", "ωB97M-V": 306.0, "PBE0-D3(BJ)": 278.0, "r²SCAN-D4": 264.7, "ωB97M(2)": 312.5, "CCSD(T)": 312.4}], "agreement": {"margin": 4.0, "all methods": {"on_each_member's_sign": {"agree": 6, "disagree": 0}, "on_each_pair's_order": {"agree": 11, "disagree": 1, "too_close_to_tell": 3}}, "PBE0-D3(BJ) against ωB97M-V": {"on_each_member's_sign": {"agree": 6, "disagree": 0}, "on_each_pair's_order": {"agree": 12, "disagree": 0, "too_close_to_tell": 3}, "mean_difference": -19.5, "mean_absolute_difference_as_percent_of_the_mean_size": 6.1, "mean_absolute_difference_in_changes_between_members_as_percent_of_their_mean_size": 17.4}, "r²SCAN-D4 against ωB97M-V": {"on_each_member's_sign": {"agree": 6, "disagree": 0}, "on_each_pair's_order": {"agree": 12, "disagree": 0, "too_close_to_tell": 3}, "mean_difference": -30.0, "mean_absolute_difference_as_percent_of_the_mean_size": 9.4, "mean_absolute_difference_in_changes_between_members_as_percent_of_their_mean_size": 31.6}, "ωB97M(2) against ωB97M-V": {"on_each_member's_sign": {"agree": 6, "disagree": 0}, "on_each_pair's_order": {"agree": 12, "disagree": 0, "too_close_to_tell": 3}, "mean_difference": 2.12, "mean_absolute_difference_as_percent_of_the_mean_size": 1.1, "mean_absolute_difference_in_changes_between_members_as_percent_of_their_mean_size": 10.7}, "CCSD(T) against ωB97M-V": {"on_each_member's_sign": {"agree": 6, "disagree": 0}, "on_each_pair's_order": {"agree": 11, "disagree": 0, "too_close_to_tell": 4}, "mean_difference": -3.08, "mean_absolute_difference_as_percent_of_the_mean_size": 1.6, "mean_absolute_difference_in_changes_between_members_as_percent_of_their_mean_size": 16.7}}}, {"quantity": "the length of the bond that breaks, in Å", "methods_and_checks": ["Relaxed in PBE0-D3(BJ), in the DFT code. On 33 measured gas-phase bond lengths, PBE0-D3(BJ) is off by a mean of 0.009 Å (0.5%), and passes the marks that were set beforehand."], "members": [{"member": "InH2(NMe2) (X = H)", "PBE0-D3(BJ)": 1.713}, {"member": "InMe2(NMe2) (X = Me)", "PBE0-D3(BJ)": 2.149}, {"member": "InCl2(NMe2) (X = Cl)", "PBE0-D3(BJ)": 2.31}, {"member": "In(NH2)2(NMe2) (X = NH2, amido)", "PBE0-D3(BJ)": 2.028}, {"member": "In(NMe2)(OH)2 (X = OH, hydroxo)", "PBE0-D3(BJ)": 1.986}, {"member": "In(NMe2)(OiPr)2 (X = OiPr, isopropoxo)", "PBE0-D3(BJ)": 1.989}]}]}